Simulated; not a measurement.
{"formula": "KTcO4", "space_group": "I4_1/a", "property": "doping limits", "method": {"name": "r²SCAN supercells of the charged native defects, at one k-point, corrected for their size, and set against HSE06's band edges", "program": "VASP 6.6.1, with our DFT code for the band edges and the permittivity, and pydefect 0.10.1 for the correction", "known_error": "Where two crystals' limits differed by 0.75 eV or more, the one with the lower value had reached the higher measured carrier density in 26 of 26 p-type pairs, mostly against three oxides, and 36 of 47 n-type ones, and in wide gaps the limits can be too hopeful by 0.7 eV or more."}, "notes": ["The limits are from vacancies of K, Tc and O; the vacancy of a whole TcO₄ ion; interstitial K, Tc and O; the antisites O on K, O on Tc, K on O, Tc on O and Tc on K. Net charges are in brackets, with any spin. With its electrons paired, each is taken at its usual charges, or, if it has none, at growing charges of both signs, up to one that is too great for it, and beyond 4 only as far as its ions' full charges lead. Unpaired electrons are tried where one of those states has a level for them. A listed state needn't be the defect's stable one anywhere in the gap, and at a high charge may include carriers that the host traps beside it. No molecular ion was calculated as an interstitial. The supercell has 60 atoms, and its images lie 10.9 Å apart. There, at one mean-value k-point, away from Γ, VASP relaxed 51 defect structures with PBEsol, and then, with r²SCAN, each defect's best at each charge that it held. A relaxation stops, often at its first step in the second functional, once it is predicted to gain under 4 meV more in the first or 8 meV in the second, and that gain is counted. One that runs out of steps may have up to 50 meV left. The size correction (after Kumagai and Oba) uses a static permittivity of 4.8 to 5.6 by axis.", "A limit is the Fermi level at which the first of these native defects costs nothing, and says nothing of whether a dopant dissolves or is shallow.", "Aligned by the mean electrostatic potential, HSE06's valence-band top lies 0.70 eV below r²SCAN's, and its conduction-band bottom 0.35 eV above r²SCAN's, whose gap is 3.72 eV with the supercell's settings. HSE06 can make a gap this wide too narrow, and both limits too hopeful. In our tests the limits were up to 0.7 eV too hopeful in main-group oxides and nitrides, and the gaps fell shortest in salts, while those of titanates and a tantalate were about right. The chemical potentials are bounded by the crystal's competing phases, calculated in our DFT code with r²SCAN at 0 K, and by O₂ at 1000 K and 1 bar, with free energies from CODATA and the NIST-JANAF tables. Any lower form of its own formula is ignored.", "The remaining notes are on the crystal's structure and ground state.", "The gap in r²SCAN is typically 20 to 30% too narrow, by our tests."], "caution": "Some of these results are doubtful; see the notes after them.", "structure": {"origin_choice": 2, "cell": {"a": 5.657, "c": 12.62}, "sites": [["K", "4a", 0, 0.25, 0.125], ["Tc", "4b", 0, 0.25, 0.625], ["O", "16f", 0.1198, 0.0314, 0.7024]], "relaxed_in": "r²SCAN", "starting_structure": "a calculated one from the Materials Project"}, "values": {"host_band_gap_eV": 4.77, "p_type_limit_above_valence_band_eV": 1.78, "n_type_limit_below_conduction_band_eV": -0.91, "growth_for_these_limits": "the best for each doping", "are_only_lower_bounds": true}, "ground_state": {"method": "r²SCAN", "program": "our DFT code", "energy_above_hull_meV_per_atom": 0, "magnetic_order": "none"}, "notes_on_the_results": {"notes": ["p-type limit: 1.78 eV, counted from the valence-band top into the gap. With the Fermi level there, the TcO₄ vacancy (+) costs nothing. This is in the growth that favours p-type doping most, with chemical potentials, counted from the elements at 0 K, of −3.90 eV for K, −2.80 eV for Tc and −1.10 eV for O, in equilibrium with O₂ gas at 1000 K and 1 bar and solid TcO₂ from the Materials Project.", "In that growth, with the Fermi level at the valence-band top, the formation energies, in the order in which the donors would pin it, are −1.78 eV for the TcO₄ vacancy (+), −1.90 eV for the O vacancy (2+), −1.47 eV for K on O (2+, spin 1/2), −0.30 eV for interstitial K (+), −0.25 eV for the O vacancy (+, spin 1/2), 1.82 eV for K on O (+), 6.31 eV for O on Tc (2+, spin 1/2), 3.58 eV for O on K (+) and 5.91 eV for O on Tc (+, spin 1). Where a defect costs more at a greater charge, by these energies it never takes that charge with the Fermi level in the gap. For interstitial Tc (7+), O on K (3+), O on K (2+), O on Tc (3+), K on O (3+), Tc on O (+), Tc on O (3+), Tc on O (5+), Tc on O (7+) and Tc on K (6+) there is only a rough estimate from PBEsol, by which each would pin the Fermi level later. Around the TcO₄ vacancy (+), its 8 nearest K (at first 4.00 to 4.24 Å away) move about 0.1 Å outwards, and its 4 nearest Tc (at first 4.24 Å away) move about 0.1 Å inwards, counted from where the ion's middle was.", "n-type limit: −0.91 eV, counted from the conduction-band bottom into the gap, and so inside the band. Only with the Fermi level there would the K vacancy (−) cost nothing. This is in the growth that favours n-type doping most, with chemical potentials, counted from the elements at 0 K, of −2.04 eV for K, −0.94 eV for Tc and −2.03 eV for O, in equilibrium with solid K₃Tc₂O₈ (structure by analogy) and solid TcO₂ from the Materials Project. The limit depends on how stable solid K₃Tc₂O₈ really is, for which only a predicted structure was used.", "In that growth, with the Fermi level at the conduction-band bottom, the formation energies, in the order in which the acceptors would pin it, are 0.91 eV for the K vacancy (−), 3.04 eV for interstitial O (2−), 17.86 eV for the Tc vacancy (7−), 16.12 eV for the Tc vacancy (6−, spin 1/2), 8.32 eV for O on K (3−), 5.57 eV for O on K (2−, spin 1/2), 2.91 eV for interstitial O (−, spin 1/2), 5.17 eV for Tc on O (−), 5.43 eV for O on K (−), 12.12 eV for O on Tc (2−, spin 3/2) and 14.06 eV for O on Tc (−). Where a defect costs more at a greater charge, by these energies it never takes that charge with the Fermi level in the gap. Around the K vacancy (−), its 8 nearest O (at first 2.78 to 2.85 Å away) move about 0.1 Å outwards.", "The Tc vacancy (8−), O on Tc (3−), K on O (−), Tc on O (3−) and Tc on O (2−) are left out, since each doesn't hold that charge here, and gives electrons to the conduction band or to distant atoms. Whether a defect holds a charge was tested only in PBEsol or r²SCAN, so a state that is left out might be held with the Fermi level between r²SCAN's band edge and HSE06's. The n-type limit lies beyond r²SCAN's own band edge, so such a state could pin the Fermi level sooner. Far inside a band, a charge state that wasn't calculated can form first. So may one that the defect doesn't hold at the band's edge. Such a limit can therefore be too hopeful, by up to about 1 eV.", "A self-trapped electron in the perfect crystal, which isn't counted here, costs nothing with the Fermi level 0.62 eV below the conduction-band bottom, so by this method it pins the Fermi level there first.", "The remaining notes are on the crystal's structure and ground state.", "Learned potentials relaxed some other structures of this formula and put them higher, and DFT didn't calculate them, so one may still be lower."]}, "run_times": {"this_property": ["Our DFT code, r²SCAN single point (12 atoms, 4×4×4 k-mesh): 7 s on 4 vCPUs (AMD EPYC).", "Our DFT code, HSE06 single point (12 atoms, 32 k-points): 39 s on 16 vCPUs (AMD EPYC).", "Our DFT code, r²SCAN single point with band energies (12 atoms, 5×5×5 k-mesh, bands at 4 k-points): 7 s on 4 vCPUs (AMD EPYC).", "Our DFT code, r²SCAN DFPT Γ-point phonons, permittivity and Born charges with their ground state (12 atoms, 4×4×4 k-mesh, further k-points of its own for the field's response): 20 s on 16 vCPUs (AMD EPYC).", "pydefect, finite-size charge corrections, 73 runs: 2 to 4 s each on 4 vCPUs, summing to 2.8 min.", "Its runs, timed or not, include those on the perfect crystal, and any on an element, but not those behind its hull of competing phases."]}}